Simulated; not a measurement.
{"film": "amorphous In–Ga–Zn oxide (In:Ga:Zn = 1:1:4)", "defect": "one H in an oxygen vacancy", "method": "Plane-wave PAW DFT in VASP 6.6.1, with the potentials In_d, Ga_d_GW, Zn, O and H, at 450 eV, in a periodic amorphous cell of about 72 metal atoms, made self-consistent at the one k-point (¼, ¼, ¼). Each run begins with a rough one in PBEsol, which in a charged cell gives a BRMIX warning, as it starts from neutral atoms. Every run is a single point at a structure that r²SCAN relaxed in our DFT code, in a cell that a learned potential had quenched. A defect's structure is a minimum from a search about one site. It needn't be the lowest there, nor its charge the stable one. The cell has one defect for about 100 O, and a uniform background cancels any charge. Its O are matched to the perfect film's by the least movement, which also names any vacant site, and a distance from the defect is from the nearest of that site and its H. r²SCAN and LAK are meta-GGAs, and HSE06 is a screened hybrid. A shift is a core electron's binding energy, as XPS sees it, less its element's mean in the perfect cell. An initial-state shift has no hole, and is that of the depth of r²SCAN's 1s level, for the metals too. A shift with the hole comes from the cost in total energy of taking an electron from one atom's O 1s, In 3d, Ga 2p or Zn 2p shell and out of the cell, while the valence electrons relax, without spin, and the atoms and the other core electrons are held. That cost less the 1s level's depth is set against its mean over eight O, or two atoms of that metal, drawn at random from the perfect cell, and the difference is added to the initial-state shift. A defect's cell is aligned with the perfect one on the levels of the half of the atoms that lie furthest from the defect. The atoms described are any hydroxyl's O, the nearest metal to any H on metal and, where electrons are trapped, the nearby metal or pair of metals whose spheres gain most s electrons in r²SCAN. Beside an H, those must also match the metals that hold the electrons in our DFT code. If that leaves no O or no metal, the most changed one is added, which is that within 4 Å whose 1s level the defect moves most, up or down. In, Ga and Zn count as bonded to O within 2.65, 2.35 and 2.5 Å, and to H within 2.45, 2.2 and 2.25, and H to O within 1.3.", "film's_making": "The film is modelled by 6 cubic, periodic and stoichiometric cells of 156 atoms, with no surface and no hydrogen of their own. A learned potential cooled each from a melt, at 10 K/ps from 1,900 to 700 K, at no pressure. 2 more of this film's cells were dropped for beginning to crystallise. r²SCAN relaxed the cells to zero pressure, though a cube keeps a shear stress of about 1 GPa, and aged them: it put a vacancy (neutral, and +2) or a proton at each O, or a hydride beside each metal atom, relaxed, undid that and relaxed again, and kept any form that was over 0.04 eV lower with no O–O or metal–metal bond. A wider search can still find lower ones. A sputtered or ALD film isn't made so, and its structure may differ.", "known_errors": "An initial-state shift can have the wrong sign beside a defect: in our first 450 or so defects, r²SCAN's hole added 0.4 to 1.0 eV at a hydroxyl, and took 0.3 to 1.0 eV from a metal with trapped electrons, 0.2 ± 0.1 from a hydride's metal and 0.1 ± 0.2 from an O beside a vacancy. Beside a charged defect that was alone, with no free carriers, the shifts would be roughly 0.2 eV higher for each positive charge and lower for each negative one, which can be 100% of them, and that isn't added. The few drawn atoms leave the zero of the shifts with a hole unsure by about 0.04 eV, or 8% of a shift of 0.5 eV. In five defects' cells, a cutoff of 600 eV or four k-points moved r²SCAN's shifts by at most 0.01 eV, or 2% of their mean size. Between gases, such shifts were within about 5% of those of PySCF with all electrons, though each metal had only two or three gases. No larger cell was tried, and no second code has repeated a film.", "lab_check": "Against hydroxyls' measured O 1s shifts in eight crystalline hydroxides and oxyhydroxides, r²SCAN's were 14% (0.16 eV) off on average, mostly too small, which passes our bar of 25%. LAK's and HSE06's were 12% off. In amorphous InGaZnO₄, ZnGa₂O₄ and ZnAl₂O₄, seven separations of O 1s from a metal's line, less the same in that metal's own oxide, were 92% (0.23 eV) off in r²SCAN, which misses that bar, though the sources themselves scatter by 0.1 to 0.3 eV. The shifts of metal–metal bonds in GaSe and InSe had the right sign and were 33% too small, but are too few for a test. No shift at a vacancy or a hydride was checked.", "series": "XPS shifts: single H atoms in oxygen vacancies in amorphous In–Ga–Zn oxide (In:Ga:Zn = 1:1:4)", "cell": {"name": "cell 1, site 83", "atoms_with_no_defect": "In12 Ga12 Zn48 O84", "side_Å": 12.49, "film's_density_g/cm³": 5.7}, "charge": "+1", "hydrogen_is": "H on metal", "metals_about_the_vacant_site_in_the_perfect_film": "Ga2Zn", "atoms_within_4_Å_of_the_defect_or_described_below,_by_their_numbers_in_this_cell,_xyz_in_Å": "the vacant site: -0.06 -0.09 -0.05; H 155: 0.00 0.00 0.00; Ga 17: 1.26 0.72 -1.14; Ga 21: -0.38 0.65 1.71; Zn 40: -1.06 -1.60 -0.59; O 129: -2.65 -0.25 -0.88; O 131: 0.36 -2.62 0.92; O 127: 0.22 1.86 -2.13; O 83: 2.22 1.82 -0.05; O 93: 0.79 -0.23 2.79; O 110: -0.05 2.40 1.68; O 124: -2.14 0.19 2.00; O 78: 2.36 -0.53 -1.81; Ga 18: 1.55 -1.78 2.09; O 88: -0.43 -2.38 -2.22; O 153: 2.89 -0.97 1.09; Ga 23: -3.01 1.56 -0.71; Zn 32: 3.17 0.88 1.45; O 98: -2.54 -2.77 0.10; Zn 26: 1.47 -1.96 -2.82; Zn 65: -3.47 -1.27 1.01; Zn 71: 1.62 3.34 1.00; Zn 53: -0.79 1.07 -3.65", "atoms": [{"line": "O 1s of atom 131", "is": "the most changed O within 4 Å", "neighbours_(and_how_many_O_each_metal_has)": "Ga at 1.87 Å (4 O), Zn at 2.02 Å (4 O), Zn at 2.08 Å (4 O), Zn at 2.31 Å (4 O)", "from_the_defect_Å": 2.75, "in_the_perfect_film": "Ga at 1.82 Å (4 O), Zn at 1.96 Å (4 O), Zn at 1.98 Å (4 O)", "moved_from_there_Å": 0.34, "initial-state_shift_in_r²SCAN_eV": 0.34, "of_which_the_change_from_the_perfect_film_eV": 0.61, "shift_with_the_hole_eV": {"r²SCAN": 0.26, "LAK": 0.29, "HSE06": 0.27}}, {"line": "Ga 2p of atom 17", "is": "the nearest metal to an H on metal", "neighbours": "O at 1.79, 1.82 and 1.83 Å; H at 1.84 Å; nearest metal In at 3.15 Å", "from_the_defect_Å": 1.84, "in_the_perfect_film": "O at 1.82, 1.85, 1.85 and 1.86 Å; nearest metal Zn at 3.11 Å", "moved_from_there_Å": 0.05, "initial-state_shift_in_r²SCAN_eV": 0.53, "of_which_the_change_from_the_perfect_film_eV": 0.8, "shift_with_the_hole_eV": {"r²SCAN": 0.34, "LAK": 0.35, "HSE06": 0.41}}], "other_atoms_within_4_Å": {"columns": "the atom (and its neighbours), its distance from the defect in Å, its initial-state shift in r²SCAN, and the change in that from the perfect film, in eV", "rows": ["Ga 21 (3 O and 1 H, was 4 O) 1.87 0.63 0.80", "Zn 40 (4 O and 1 H, was 4 O) 1.89 0.83 0.76", "O 129 (Ga2Zn2) 2.72 0.65 0.20", "O 127 (InGaZn) 2.84 0.31 0.34", "O 83 (GaZn3) 2.87 0.08 0.17", "O 93 (Ga2Zn) 2.91 0.27 0.32", "O 110 (GaZn2) 2.93 -0.09 0.26", "O 124 (GaZn3) 2.93 0.56 0.27", "O 78 (InGaZn) 3.02 -0.17 0.26", "Ga 18 (4 O) 3.16 0.12 0.31", "O 88 (Zn4) 3.18 0.14 0.14", "O 153 (InGaZn) 3.23 -0.25 0.05", "Ga 23 (4 O) 3.44 0.38 0.04", "Zn 32 (4 O) 3.59 -0.03 0.04", "O 98 (Zn4) 3.65 0.14 0.01", "Zn 26 (5 O) 3.67 -0.41 0.04", "Zn 65 (5 O) 3.76 0.16 0.06", "Zn 71 (5 O) 3.85 -0.58 0.00", "Zn 53 (4 O) 3.85 -0.19 0.02"]}, "initial-state_shifts_in_r²SCAN_of_the_cell's_83_O": {"mean_change_from_the_perfect_film_of_the_11_within_4_Å_eV": 0.24, "greatest_eV": {"here": 0.8, "at_the_same_sites_in_the_perfect_film": 0.8}, "number_over_+0.8_eV": {"here": 0, "at_the_same_sites_in_the_perfect_film": 1}}, "rough_addition_to_the_shifts_beside_the_defect_if_it_were_alone,_with_no_background_or_free_carriers,_as_a_point_charge_in_the_film's_calculated_static_permittivity_eV": 0.22, "mean_seconds_for_one_hole_on_16_vCPUs,_with_the_last_two_starting_from_r²SCAN's_orbitals": {"the start in PBEsol": 528, "r²SCAN": 410, "LAK": 460, "HSE06": 2427}, "run_times": ["r²SCAN ground state, with core levels and field gradients, in VASP, 2 runs (156 atoms): 739 to 934 s each on 16 vCPUs (AMD EPYC, Intel Xeon).", "single points with a core hole in r²SCAN, then LAK, then HSE06, in VASP, 2 runs (156 atoms): 3,068 to 4,585 s each on 16 vCPUs (AMD EPYC, Intel Xeon).", "LAK ground state, with core levels and field gradients, in VASP (156 atoms): 591 s on 16 vCPUs (Intel Xeon).", "HSE06 ground state, with core levels and field gradients, in VASP (156 atoms): 3,173 s on 16 vCPUs (AMD EPYC)."]}